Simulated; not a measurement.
{"molecule": "AlBr3(C2H4)", "what": "The cross section and rate for the ionisation of tribromo(ethylene)aluminium by electrons, with its polarisability, in the gas", "formula": "C2H4AlBr3", "ligands": {"C2H4": "ethylene"}, "about": "Each species is calculated as one molecule in vacuum, in its lowest form found. Molecules are chosen to fill series, and some have never been made.", "series": ["The ions of MBr3(C2H4), in the gas", "The ions of Al(C2H4)X3, in the gas", "The ions of AlBr3L (L neutral), in the gas"], "method": {"structure": "The lowest form found of the neutral, a singlet, from starts that the learned potential OrbMol-v2 proposed. It was relaxed in ωB97X-D3(BJ), in PySCF.", "cross_section": "The binary-encounter-Bethe (BEB) model of Kim and Rudd (Phys. Rev. A 50, 3954), a formula with no fitted constant, on the binding and kinetic energies of Hartree–Fock orbitals from PySCF 2.15.1. Those are in def2-TZVP. The level with the largest share (94%) of the orbital that ωB97X-D3(BJ)'s ion lacks is moved to ωB97M-V's vertical ionisation energy, as is any that lies above that, and the others keep Hartree–Fock's energies, which are often too deep. The rates depend strongly on those levels, so they're rougher than the peak. It's the total over all the ions that a collision gives, but leaves out excitation followed by autoionisation. Orbitals of like energies are listed together. Atoms beyond Ne have that basis uncontracted, and SBKJC core potentials, after Huo and Kim (Chem. Phys. Lett. 319, 576). Ionisation from those cores is left out.", "on_G₀W₀'s_levels": "The same sum, on ωB97X-D3(BJ)'s orbitals in that basis, with their binding energies from PySCF's G₀W₀ (density-fitted, by analytic continuation), and with no level moved. Each estimates a band of the photoelectron spectrum, without spin–orbit coupling, though beyond about 20 eV a real band often breaks up into satellites. Levels that DFT puts deeper than 40 eV only keep DFT's energies, and are marked so. A level's make-up is Löwdin's, in the free atoms' orbitals.", "dipole_and_polarisability": "ωB97M-V without its VV10 term, in PySCF, with all electrons in x2c-TZVPPall and diffuse functions. The polarisability is the electronic part alone, from the dipole in small static fields."}, "checks_against_measurements": ["On 13 measured peak cross sections of main-group molecules (etchants, CO2 and halides of Si, Ga, Ge and Sn), BEB on Hartree–Fock's levels is off by a mean of 1.54 Å² (20.6%), and it misses the limits that were set beforehand (20% in values, 50% in their differences, and 85% of those with the right sign). Its mean signed error is -9.8%, and its largest is 3.71 Å². Its differences between related molecules are 38% off, and 10 of the 11 that are clearly not zero have the right sign. On those 13, BEB on G₀W₀'s levels is off by 22.7%, and misses the limits too. On 7 more (alcohols, oxides of nitrogen and C2H2), which are too few to judge, the two are off by 12.5% and 20.6%, or 16.1% and 19.5% with a rough value for SiMe4.", "The rates, and the cross sections away from the peak, aren't checked.", "On 240 measured photoelectron bands up to 20 eV, of 50 small closed-shell molecules with no metal (matched in order), G₀W₀ is off by a mean of 0.24 eV (1.6%) and at most 1.0 eV, which passes the limit of 3% that was set beforehand. On 58 measured first bands of closed shells, many with heavy atoms, G₀W₀ is off by a mean of 0.15 eV (1.3%) and at most 0.5 eV, which passes the limit of 3% that was set beforehand. Radicals' aren't checked.", "On 16 measured polarisabilities (of hydrides, halides, three metallocenes and OsO4), ωB97M-V is off by a mean of 0.31 Å³ (3.6%), which passes the limit of 6% that was set beforehand, as do its trends. It had no case like this one, so this counts as unchecked."], "vertical_ionisation_energy_eV": {"ωB97M-V": 10.31, "PBE0-D3(BJ)": 9.83, "r²SCAN-D4": 9.62, "B2GP-PLYP-D3(BJ)": 10.15, "CCSD(T)": 10.4}, "Hartree–Fock_orbitals_[binding_eV,kinetic_eV,electrons]": [[10.9, 18.8, 2, "moved to the ionisation energy"], [11.2, 21.7, 2], [11.3, 18.2, 4], [11.6, 17.7, 4], [13.0, 17.0, 4], [13.2, 19.8, 2], [15.6, 28.9, 2], [15.7, 15.0, 2], [17.8, 34.7, 2], [19.4, 25.5, 2], [23.4, 34.1, 2], [27.9, 13.1, 6], [30.3, 39.4, 2], [307.6, 435.9, 4]], "BEB_cross_section_Å²": {"12 eV": 0.634, "15 eV": 3.5, "20 eV": 8.29, "30 eV": 14.3, "50 eV": 18.6, "70 eV": 19.0, "100 eV": 17.9, "200 eV": 13.5, "500 eV": 7.61, "1000 eV": 4.53}, "its_peak": {"eV": 64, "Å²": 19.0}, "BEB_rate_coefficient_for_Maxwellian_electrons_m³_per_s": {"kT = 2 eV": {"value": 4.8e-16, "with_the_methods'_highest_and_lowest_ionisation_energies": [4.8e-16, 5.6e-16]}, "kT = 3 eV": {"value": 4.3e-15, "with_the_methods'_highest_and_lowest_ionisation_energies": [4.3e-15, 4.7e-15]}, "kT = 5 eV": {"value": 2.9e-14, "with_the_methods'_highest_and_lowest_ionisation_energies": [2.9e-14, 3e-14]}, "kT = 10 eV": {"value": 1.4e-13, "with_the_methods'_highest_and_lowest_ionisation_energies": [1.4e-13, 1.5e-13]}}, "on_G₀W₀'s_levels": {"G₀W₀_levels_[binding_eV,kinetic_eV,electrons,make-up]": [[10.4, 19.0, 2, "100% Br 4p"], [10.8, 18.5, 4, "97% Br 4p"], [10.9, 21.2, 2, "78% Br 4p"], [11.1, 17.9, 4, "97% Br 4p"], [12.4, 17.1, 4, "84% Br 4p"], [12.8, 21.1, 2, "49% C 2p, 36% Br 4p"], [14.6, 29.1, 2, "51% C 2p, 46% H 1s"], [14.9, 15.5, 2, "48% Br 4p, 21% C 2p"], [16.4, 35.2, 2, "69% C 2p, 25% H 1s"], [17.9, 25.7, 2, "67% C 2p, 27% H 1s"], [21.1, 35.0, 2, "35% H 1s, 35% C 2s"], [23.8, 13.7, 6, "84% Br 4s"], [26.3, 39.0, 2, "61% C 2s, 20% H 1s"], [281.4, 435.4, 4, "99% C 1s", "DFT's"]], "BEB_cross_section_Å²": {"12 eV": 1.0, "15 eV": 4.31, "20 eV": 9.56, "30 eV": 16.1, "50 eV": 20.5, "70 eV": 20.8, "100 eV": 19.5, "200 eV": 14.6, "500 eV": 8.18, "1000 eV": 4.86}, "its_peak": {"eV": 62, "Å²": 20.9}, "BEB_rate_coefficient_for_Maxwellian_electrons_m³_per_s": {"kT = 2 eV": 6.2e-16, "kT = 3 eV": 5.3e-15, "kT = 5 eV": 3.4e-14, "kT = 10 eV": 1.6e-13}, "agreement": "Its first level, at 10.41 eV, is within 1% of ωB97M-V's vertical ionisation energy without its spin–orbit shift. Its peak is 10% above that on Hartree–Fock's levels, and its rate at kT = 3 eV is 22% above theirs."}, "in_ωB97M-V": {"dipole_moment_D": 4.07, "mean_polarisability_Å³": 16.8}, "atoms_in_ωB97X-D3(BJ)_Å": "Al 0.000 0.000 0.000; Br -0.924 1.364 -1.536; Br -1.367 -0.855 1.569; Br 2.102 0.465 0.654; C 0.950 -1.685 -1.647; C -0.266 -2.148 -1.329; H 1.083 -0.912 -2.399; H 1.846 -2.082 -1.184; H -0.398 -2.937 -0.598; H -1.160 -1.768 -1.815", "run_times": ["ωB97X-D3(BJ) relaxations of a neutral species, with its vibrations, and its single points in four functionals and with spin–orbit coupling, and its ions at that structure, its Hartree–Fock orbitals and its dipole in small fields, in PySCF (10 atoms): 1,433 s on 8 vCPUs (AMD EPYC).", "ωB97X-D3(BJ) single points of a neutral and its cation, with the neutral's Hartree–Fock orbitals and G0W0 levels, in PySCF (10 atoms): 195 s on 8 vCPUs (Intel Xeon)."]}